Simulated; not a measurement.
{"formula": "Sc3In3ZrSe8", "space_group": "R-3m", "property": "point defect", "of": {"defect": "Ni on Zr's site"}, "method": {"name": "HSE06 supercell at one k-point, with the atoms held where r²SCAN+rVV10 left them after a search in PBEsol, and corrected for its size", "program": "VASP 6.6.1, with our DFT code for the band gap and the permittivities, and pydefect 0.10.1 for the correction", "known_error": "Twelve levels of V to Ni in five semiconductors, none an oxide or halide, lay 0.2 eV too near the valence band on average and up to 0.75; those tests had no host whose gap r²SCAN closes."}, "notes": ["Charges from +2 to −4 were calculated, in a supercell of 60 atoms whose images lie 11.7 Å apart. There, at one mean-value k-point, away from Γ, VASP relaxed 34 defect structures with PBEsol, and then, with r²SCAN+rVV10, the best at each charge that the defect held. A relaxation stops, often at its first step in the second functional, once it is predicted to gain under 4 meV more in the first or 8 meV in the second, and that gain is counted. One that runs out of steps may have up to 50 meV left. The size correction (after Kumagai and Oba) uses a static permittivity of 26 to 39 by axis, from our DFT code's perturbation theory with r²SCAN. That functional gives this crystal next to no gap, so the permittivity is a rough one, from a coarse k-mesh that avoids the points of high symmetry, and with the response to a field in HSE06.", "Where Ni has a partly filled d or f shell, its levels are less sure, since its structures and spins come from semilocal functionals, and a hybrid too can misplace such a shell.", "Only the nearest neighbours are listed, so longer bonds may be left out."], "caution": "Some of these results are doubtful; see the notes after them.", "values": {"host_band_gap_eV": 0.29, "stable_charges": null, "transition_levels": [{"charges": "0/-1", "above_valence_band_eV": null, "below_conduction_band_eV": null}, {"charges": "-1/-2", "above_valence_band_eV": null, "below_conduction_band_eV": null}]}, "structure": {"cell": {"a": 7.719, "c": 22.773}, "sites": [["Sc", "9d", 0.5, 0, 0.5], ["In", "9e", 0.5, 0, 0], ["Zr", "3b", 0, 0, 0.5], ["Se", "6c", 0, 0, 0.2335], ["Se", "18h", 0.1662, 0.8338, 0.568]], "relaxed_in": "r²SCAN+rVV10", "starting_structure": "a calculated one from the Alexandria database"}, "ground_state": {"method": "r²SCAN+rVV10", "program": "our DFT code", "energy_above_hull_meV_per_atom": 26, "magnetic_order": "none"}, "notes_on_the_results": {"notes": ["VASP then ran HSE06 on three of the defect's structures and on the perfect cell, with the atoms held. Those are the states that were stable in r²SCAN or might become so, with any other spin that lay lowest in PBEsol but that neither of the two could hold, and the hybrid hasn't tested any other charge. The valence-band top is the perfect cell's highest level, moved by r²SCAN's step from its k-point to the true top, and the gap of 0.3 eV is HSE06's by our DFT code.", "As the Fermi level rises through the gap, the defect's charge seems to go from 0 to −1, then −2. (0/−1) isn't settled: at a charge of 0, a further hole may well be held like the one before it, but this method can't show by how much. (−1/−2) isn't settled: at a charge of −1, a further hole may well be held like the one before it, but this method can't show by how much. It isn't known whether the defect can turn positive.", "Counting from the valence-band top, the study from r²SCAN+rVV10's energies, in the same gap, has (0/−1) not settled; (−1/−2) not settled. Not all of that study's levels are settled.", "At a charge of −2, with two unpaired electrons and 84% of the atoms' spin on one Ni, it has 6 Se at 2.63 Å, where Zr had 6 Se at 2.71 Å.", "These further numbers aren't settled. By HSE06's own states, at −1, −2 and −3, (−1/−2) lies 0.44 eV inside the valence band. The energy of so spread a hole depends on the cell. At its one k-point, the perfect crystal's highest filled level lies 0.63 eV below the valence-band top, and the hole gains up to 0.08 eV by exchange with itself.", "In r²SCAN+rVV10 the crystal's bands meet or nearly do, so its step to the valence-band top is rough.", "The remaining notes are on the crystal's structure and ground state.", "The ground state's bands, in r²SCAN+rVV10, touch or overlap only slightly, and that functional can close a real gap."]}, "run_times": {"this_property": ["Our DFT code, r²SCAN single point, 2 runs (15 atoms): 10 s (25 k-points) and 17 s (100 k-points) on 4 vCPUs (AMD EPYC).", "Our DFT code, r²SCAN single point (15 atoms, 245 k-points): 9 s on 16 vCPUs (AMD EPYC).", "Our DFT code, r²SCAN single point with band energies, 2 runs (15 atoms, 4×4×4 k-mesh): 11 s (bands at 51 k-points) and 30 s (bands at 249 k-points) on 16 vCPUs (AMD EPYC).", "Our DFT code, r²SCAN single point with band energies, 2 runs (15 atoms, 4×4×4 k-mesh): 16 s (bands at 7 k-points) and 23 s (bands at 17 k-points) on 4 vCPUs (AMD EPYC).", "Our DFT code, HSE06 single point with band energies, 2 runs (15 atoms, 50 k-points): 2.0 min (bands at 1 k-point) and 4.1 min (bands at 3 k-points) on 16 vCPUs.", "Our DFT code, r²SCAN single point with band energies (15 atoms, 4×4×4 k-mesh, bands at 4 k-points): 20 s on 4 vCPUs (Intel Xeon).", "Our DFT code, r²SCAN DFPT permittivity and Born charges with their ground state (15 atoms, 25 k-points): 6.4 min on 16 vCPUs (Intel Xeon).", "Our DFT code, HSE06 DFPT permittivity and Born charges with their ground state (15 atoms, 25 k-points): 63 min on 32 vCPUs (Intel Xeon).", "Our DFT code, r²SCAN DFPT Γ-point phonons with their ground state (15 atoms, 25 k-points): 32 min on 16 vCPUs (Intel Xeon).", "pydefect, finite-size charge corrections, 40 runs: 2 to 4 s each on 4 vCPUs, summing to 93 s.", "Its runs, timed or not, include those on the perfect crystal, and the semilocal search for the defect's structures."]}}